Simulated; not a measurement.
{"formula": "La4SnSiTe2", "space_group": "P2/m", "property": "orbital make-up of the electronic states", "method": {"name": "r²SCAN+rVV10, with Löwdin's projections of the states", "program": "our DFT code", "known_error": "In our tests on 61 crystals, our DFT code and VASP agreed within 0.05 eV on a centre and 1 point on a share nine times in ten, but another choice of orbitals often changes a share by 10 to 60% of itself, and typically moves a centre by 0.1 eV, or by 0.3 for an early metal's d and 0.7 for a metal's p."}, "notes": ["Our DFT code projects the states on free atoms' orbitals, made orthogonal by Löwdin's method, and our own script averages over energy, so counts and shares are approximate.", "A shell's centre is the mean energy of the middle 80% of its filled states, over all its element's atoms, and its marks are the means around their 10% and 90% points. Its count includes its share of the bonds, so a formally empty shell has one too.", "Energies are from the Fermi level, and states are counted down to −12 eV, or −17 for La 5d, Sn 5s, Sn 5p, Si 3p, Te 5s and Te 5p. A shell may have gaps between its marks, so its centre is a mean and needn't be a level. Weight in a distant band can pull a mark far out, and the centre too.", "Densities of states are of both spins, and are converged to about 5%, except beside narrow peaks and in dips. Those at the Fermi level are averaged over about 0.1 eV, so beside a steep edge they take in its tail.", "The rest of the states lies in shells that aren't named, such as most elements' outer s, or in no orbital, as between the atoms. Most metals' empty p shells aren't projected on, so their neighbours' counts and shares take in part of that weight.", "The d shell of La is wide enough to take in part of the neighbours' states, so its weight in the filled states and at the Fermi level can be too high.", "The f shell of La is empty in the free atom, so its count is mixed in from other states, and its weight in the filled states and at the Fermi level depends much on the projection.", "These states are calculated without spin–orbit coupling, which would split Sn 5p and Te 5p."], "values": {"filled_shells": {"La 5d": {"electrons_per_atom": 2.0, "centre_eV": -1.92, "lower_mark_eV": null, "upper_mark_eV": -0.4}, "La 4f": {"electrons_per_atom": 0.1, "centre_eV": -1.26, "lower_mark_eV": -4.1, "upper_mark_eV": -0.3}, "Sn 5s": {"electrons_per_atom": 1.3, "centre_eV": -6.35, "lower_mark_eV": -6.6, "upper_mark_eV": -5.6}, "Sn 5p": {"electrons_per_atom": 3.0, "centre_eV": -0.79, "lower_mark_eV": -1.8, "upper_mark_eV": -0.3}, "Si 3p": {"electrons_per_atom": 3.1, "centre_eV": -0.83, "lower_mark_eV": -1.6, "upper_mark_eV": -0.4}, "Te 5s": {"electrons_per_atom": 1.6, "centre_eV": -11.3, "lower_mark_eV": -11.5, "upper_mark_eV": -11.1}, "Te 5p": {"electrons_per_atom": 4.5, "centre_eV": -3.04, "lower_mark_eV": -3.7, "upper_mark_eV": -2.1}}, "states_at_the_fermi_level_per_eV_per_atom": 0.13, "mean_states_per_eV_per_atom_in_ranges_from_the_fermi_level": {"−1.5 to 0 eV": 0.99, "−0.3 to 0 eV": 0.36, "0 to 0.3 eV": 0.12, "0 to 1.5 eV": 0.38}, "shares_at_the_fermi_level_percent": {"La 5d": 46, "Sn 5p": 22, "Si 3p": 12, "La 4f": 9, "Te 5p": 8, "the rest": 2}, "states_at_the_fermi_level_per_eV_per_atom_of_its_element": {"La 5d": 0.12, "La 4f": 0.024, "Sn 5s": 0.0, "Sn 5p": 0.24, "Si 3p": 0.13, "Te 5s": 0.0, "Te 5p": 0.041}}, "structure": {"cell": {"a": 7.903, "b": 4.533, "c": 7.97, "beta": 109.13}, "sites": [["La", "2m", 0.2652, 0, 0.7721], ["La", "2n", 0.2535, 0.5, 0.2345], ["Sn", "1a", 0, 0, 0], ["Si", "1e", 0.5, 0.5, 0], ["Te", "1f", 0, 0.5, 0.5], ["Te", "1g", 0.5, 0, 0.5]], "relaxed_in": "r²SCAN+rVV10", "starting_structure": "a calculated one from the Alexandria database"}, "ground_state": {"method": "r²SCAN+rVV10", "program": "our DFT code", "energy_above_hull_meV_per_atom": 37, "magnetic_order": "none"}, "notes_on_the_results": {"notes": ["Part of La 5d lies far down, among the s bands, which pull its lower mark down to −6.5 eV, so that isn't given as a value.", "Within 1.5 eV of the Fermi level the density of states, per eV and atom and averaged over about 0.1 eV, is highest (1.61) at −0.65 eV. It stays above half of that from −1.28 to −0.28 eV. Within 1.5 eV of the Fermi level it is lowest (0.095) at +0.10 eV."]}, "run_times": {"this_property": ["Our DFT code, r²SCAN+rVV10 single point with density of states (8 atoms, 200 k-points, 1,215-point k-mesh for the density of states): 51 s on 16 vCPUs (AMD EPYC)."]}}